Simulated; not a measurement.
{"material": "amorphous SiO₂/largely crystalline HfO₂ with an oxide layer of 75% Ta and 25% Dy", "family": "dipole layers between amorphous silica and largely crystalline hafnia", "design": {"dopant": "Dy", "codopant": "Ta", "share": 75}, "added_cations_1e14_per_cm2": {"Dy": 1.81, "Ta": 5.44}, "method": "Learned potentials made this structure. NEP89 quenched the two films, and PET-MAD relaxed them, and then, with every mass set to 25 u, melted the middle of the stack at 5000 K, held it at 3200 K for 4.5 ps, cooled it to 1400 K in 9 ps and then to 100 K, and relaxed it. r²SCAN in our DFT code at 500 eV (PAW, Γ point, dipole correction) then relaxed it for up to 12 steps, towards 0.12 eV/Å. Atoms tagged 0 stayed where the potentials put them, and those tagged 2 moved as one body. The undoped stacks' and crystalline oxides' values were calculated beforehand in our DFT code, with the same PAW files. A threshold shift is the vacuum step of a blank, which is the same stack with a layer of HfO₂, less this stack's. The learned potential is poor for open 4f shells, so it melted Y in place of Dy, and only the DFT relaxation tells the two apart. There Dy is trivalent, with its 4f electrons held in the core, so their levels are left out of the gap.", "check_against_measurements": "This method missed its check: for six elements, differences between mean shifts were 0.32 V off, where 0.25 was allowed and predicting no change gives 0.44. That supports a large change's direction, and not its size. The other quantities are unchecked. Measured with Dy alone, in other stacks: about −0.25 V from a 1 nm cap, of which an unknown share reached the interface (Van Elshocht et al., Journal of Vacuum Science and Technology B 27, 209, 2009).", "limits": "There is no silicon channel, gate metal or fixed charge, and the layer was put at the interface by hand. The potentials have no explicit long-range electrostatics. PET-MAD's energies favour large dipoles more than r²SCAN's do, so it probably exaggerates differences between layers. The slab's free faces can set its gap. The melt's height is fixed by an assumed volume for each oxide, which the added thickness mostly repeats.", "note": "This is one small glass. Its step scatters from glass to glass by 0.6 to 1.2 V, depending on the layer, so only the mean of many is a prediction. A state's shares are as our DFT code divides it among the atoms, and another division would give other shares.", "caution": "Some of these results are doubtful; see the notes after them.", "zero_of_the_shifts": "The blank only adds HfO₂ to HfO₂, which should shift nothing, yet its vacuum step lies 0.26 ± 0.05 V from that of the stack with no layer, for an unknown cause. So the zero of these shifts is unsure by about that much, and those from the blank were mostly more negative than the measured ones. This layer's mean shift is negative from the blank and positive from the stack with no layer, so the calculation doesn't show which way it moves a threshold.", "threshold_shift_of_all_cells_V": {"mean": -0.129, "standard_error": 0.079, "cells": 127, "mean_from_the_stack_with_no_layer": 0.136}, "r2SCAN": {"vacuum_step_hafnia_less_silica_eV": -0.764, "slab_gap_eV": 3.698, "highest_filled_state_shares": {"Si": 0.01, "O": 0.95, "Hf": 0.02, "Ta": 0.0, "Dy": 0.02}, "lowest_empty_state_shares": {"Si": 0.01, "O": 0.37, "Hf": 0.06, "Ta": 0.55, "Dy": 0.01}, "threshold_shift_V": -1.328, "largest_force_left_eV_per_angstrom": 0.085, "dopants": {"Dy": {"effective_coordination_number": 5.58, "oxygen_bond_angstrom": 2.257, "share_of_its_oxygens_on_Si": 0.33, "share_of_its_oxygens_on_Hf": 0.42}, "Ta": {"effective_coordination_number": 5.22, "oxygen_bond_angstrom": 1.955, "share_of_its_oxygens_on_Si": 0.14, "share_of_its_oxygens_on_Hf": 0.68}}, "Si_O_Si_bridges": 43, "oxygens_on_one_Si": 9, "O_O_bonds": 0}, "structure_from_the_learned_potentials": {"cell_angstrom": [10.5, 10.5, 30.0], "elements": "Si O Si Si Si O O O O Si O O Si O O O O O Si O O Si O O Si Si O Si O Si O O O O Si O O Si O Si O O O Si Si O Si Si Si O Si O O O Si O O O O O O O O Si O O O O O Si O O O Hf Hf Hf Hf Hf Hf O Hf O Hf O O O O O Hf Hf O O O O Hf O O O Hf O O O O O Hf O O O O Hf Hf Hf Hf O O O O O O O O Hf O Hf O O O Hf O O O O Hf O O O O Hf O Hf O O Hf O O Ta O O O Dy O O O O O Dy Ta O Ta O Ta O Ta O O O Ta O O O", "tags": "11110110001110111110001100100110001001000111100100111100011001000011011112122121111121212221122221111212121121221211221111211221112211222222122211111111111111111111111111", "positions_angstrom": [[0.706, 1.589, 13.671], [9.026, 9.953, 12.125], [5.672, 8.946, 11.32], [2.186, 7.12, 9.655], [8.864, 7.868, 6.557], [10.278, 1.692, 12.341], [1.317, 5.809, 10.124], [5.533, 2.681, 6.894], [7.373, 4.471, 6.254], [2.384, 2.802, 9.11], [3.131, 9.996, 12.525], [9.458, 4.345, 10.476], [6.457, 5.398, 11.283], [10.433, 10.126, 8.785], [4.874, 10.133, 10.579], [8.944, 1.256, 10.03], [9.217, 7.585, 10.632], [3.201, 1.631, 9.897], [8.001, 7.53, 9.657], [9.747, 3.645, 5.605], [7.304, 3.575, 8.698], [9.928, 2.061, 5.985], [3.521, 6.272, 18.876], [2.315, 1.688, 13.436], [4.35, 5.27, 9.014], [6.373, 3.944, 7.405], [2.212, 8.17, 10.867], [0.784, 9.171, 7.773], [3.167, 4.187, 8.895], [0.057, 4.438, 13.883], [0.673, 4.636, 12.404], [6.188, 0.344, 5.875], [8.029, 0.079, 7.721], [1.421, 7.861, 8.458], [0.563, 4.536, 10.775], [2.064, 2.247, 7.646], [4.922, 0.519, 8.228], [6.185, 2.366, 11.693], [10.311, 8.581, 6.636], [8.949, 4.845, 6.387], [3.718, 6.763, 9.093], [6.939, 6.509, 12.263], [2.411, 7.564, 13.42], [8.494, 4.563, 9.222], [4.664, 0.959, 9.732], [1.906, 10.106, 7.09], [2.13, 1.106, 6.513], [8.973, 0.937, 11.641], [5.07, 1.144, 6.728], [5.334, 5.141, 7.745], [3.683, 0.85, 13.199], [1.918, 6.51, 16.959], [5.732, 2.09, 10.169], [7.497, 5.825, 9.779], [7.746, 10.481, 6.115], [3.649, 1.097, 5.93], [9.071, 6.394, 5.882], [5.092, 5.187, 10.45], [7.762, 1.317, 14.576], [9.815, 1.931, 7.614], [0.899, 1.515, 5.514], [4.895, 1.8, 12.574], [9.45, 4.824, 7.944], [9.256, 0.728, 8.553], [8.181, 7.773, 8.042], [7.981, 8.925, 5.675], [4.568, 7.897, 11.849], [7.527, 1.585, 12.072], [8.751, 1.072, 5.398], [3.054, 8.385, 12.228], [0.363, 2.942, 14.54], [1.175, 3.19, 10.107], [0.738, 8.916, 16.471], [7.085, 9.128, 24.173], [3.747, 5.121, 20.517], [8.835, 6.544, 23.074], [5.332, 1.292, 23.072], [1.868, 2.227, 18.532], [5.333, 6.542, 23.075], [5.365, 6.184, 20.991], [8.805, 7.156, 19.09], [8.824, 9.909, 16.977], [7.098, 4.916, 20.597], [1.922, 8.927, 20.797], [1.832, 10.423, 24.542], [6.881, 1.234, 19.004], [0.088, 5.136, 22.595], [9.212, 1.911, 16.789], [0.084, 9.131, 24.174], [1.833, 6.542, 23.079], [0.08, 10.385, 22.59], [3.364, 3.299, 19.539], [1.859, 1.043, 20.688], [3.581, 10.38, 22.588], [0.084, 3.879, 24.176], [7.084, 2.406, 22.784], [1.831, 2.729, 24.599], [7.316, 8.86, 14.935], [0.55, 4.819, 17.182], [2.985, 8.828, 18.519], [10.312, 8.501, 19.539], [8.835, 7.98, 24.601], [0.129, 3.273, 18.72], [5.333, 10.421, 24.544], [6.858, 10.238, 20.436], [0.084, 7.661, 22.784], [5.27, 9.082, 20.46], [8.254, 3.426, 20.079], [8.831, 10.422, 24.548], [3.581, 10.038, 20.354], [8.835, 1.293, 23.073], [3.584, 9.129, 24.172], [0.297, 10.206, 20.508], [1.833, 7.982, 24.602], [5.349, 8.416, 17.483], [3.285, 8.31, 15.801], [7.085, 10.379, 22.588], [3.583, 7.655, 22.786], [3.925, 0.961, 18.703], [8.574, 6.45, 20.914], [6.756, 3.614, 15.591], [1.639, 7.421, 19.342], [0.083, 2.413, 22.781], [6.857, 5.13, 17.001], [5.923, 3.621, 18.118], [7.084, 7.655, 22.785], [8.83, 5.171, 24.545], [1.302, 7.459, 15.067], [8.906, 0.692, 20.701], [6.337, 9.595, 12.674], [5.334, 2.729, 24.598], [3.58, 5.128, 22.592], [8.956, 2.03, 18.935], [0.125, 0.672, 18.666], [7.081, 5.129, 22.59], [3.582, 2.406, 22.784], [5.331, 5.17, 24.548], [3.582, 3.877, 24.175], [8.835, 2.73, 24.601], [1.831, 1.294, 23.07], [0.018, 6.158, 18.62], [5.334, 7.98, 24.599], [7.084, 3.877, 24.173], [1.833, 5.172, 24.555], [0.68, 5.384, 15.052], [6.487, 10.475, 14.447], [7.202, 5.828, 18.845], [8.928, 4.474, 16.684], [1.884, 0.916, 16.903], [3.818, 10.219, 16.769], [2.016, 6.22, 20.901], [10.136, 7.692, 14.15], [5.442, 3.668, 20.768], [4.476, 0.374, 14.56], [7.893, 7.146, 16.959], [8.591, 8.0, 12.774], [0.091, 0.103, 16.586], [0.234, 0.426, 14.693], [7.22, 8.914, 17.0], [8.938, 4.293, 13.933], [5.208, 2.411, 19.348], [6.106, 0.024, 16.353], [3.906, 7.141, 17.178], [7.609, 8.894, 19.023], [6.705, 8.359, 10.205], [5.114, 5.933, 16.436], [8.447, 3.024, 15.353], [2.089, 3.642, 17.184], [6.626, 3.91, 11.897], [5.255, 1.074, 20.934]]}, "structure_after_r2SCAN": {"cell_angstrom": [10.5, 10.5, 30.0], "elements": "Si O Si Si Si O O O O Si O O Si O O O O O Si O O Si O O Si Si O Si O Si O O O O Si O O Si O Si O O O Si Si O Si Si Si O Si O O O Si O O O O O O O O Si O O O O O Si O O O Hf Hf Hf Hf Hf Hf O Hf O Hf O O O O O Hf Hf O O O O Hf O O O Hf O O O O O Hf O O O O Hf Hf Hf Hf O O O O O O O O Hf O Hf O O O Hf O O O O Hf O O O O Hf O Hf O O Hf O O Ta O O O Dy O O O O O Dy Ta O Ta O Ta O Ta O O O Ta O O O", "tags": "11110110001110111110001100100110001001000111100100111100011001000011011112122121111121212221122221111212121121221211221111211221112211222222122211111111111111111111111111", "positions_angstrom": [[0.803, 1.501, 13.599], [9.029, 9.907, 12.118], [5.714, 8.935, 11.284], [2.192, 7.126, 9.652], [8.864, 7.868, 6.557], [10.342, 1.616, 12.293], [1.324, 5.81, 10.106], [5.533, 2.681, 6.894], [7.373, 4.471, 6.254], [2.384, 2.802, 9.11], [3.216, 9.93, 12.575], [9.463, 4.353, 10.475], [6.482, 5.392, 11.264], [10.433, 10.126, 8.785], [4.895, 10.133, 10.574], [8.933, 1.242, 10.033], [9.259, 7.536, 10.61], [3.227, 1.652, 9.902], [8.03, 7.516, 9.649], [9.747, 3.645, 5.605], [7.304, 3.575, 8.698], [9.928, 2.061, 5.985], [3.744, 6.075, 18.782], [2.407, 1.653, 13.368], [4.35, 5.27, 9.014], [6.373, 3.944, 7.405], [2.236, 8.183, 10.858], [0.784, 9.171, 7.773], [3.167, 4.187, 8.895], [0.162, 4.378, 13.831], [0.771, 4.577, 12.357], [6.188, 0.344, 5.875], [8.029, 0.079, 7.721], [1.421, 7.861, 8.458], [0.576, 4.53, 10.741], [2.064, 2.247, 7.646], [4.922, 0.519, 8.228], [6.229, 2.354, 11.66], [10.311, 8.581, 6.636], [8.949, 4.845, 6.387], [3.718, 6.763, 9.093], [6.966, 6.496, 12.25], [2.545, 7.438, 13.359], [8.497, 4.558, 9.221], [4.684, 0.963, 9.732], [1.906, 10.106, 7.09], [2.13, 1.106, 6.513], [8.997, 0.894, 11.638], [5.07, 1.144, 6.728], [5.334, 5.141, 7.745], [3.789, 0.814, 13.186], [2.13, 6.35, 16.881], [5.79, 2.068, 10.135], [7.503, 5.823, 9.766], [7.746, 10.481, 6.115], [3.649, 1.097, 5.93], [9.071, 6.394, 5.882], [5.108, 5.179, 10.443], [8.015, 1.202, 14.527], [9.815, 1.931, 7.614], [0.899, 1.515, 5.514], [4.917, 1.812, 12.504], [9.45, 4.824, 7.944], [9.256, 0.728, 8.553], [8.181, 7.773, 8.042], [7.981, 8.925, 5.675], [4.619, 7.857, 11.757], [7.551, 1.552, 12.09], [8.751, 1.072, 5.398], [3.128, 8.338, 12.199], [0.421, 2.85, 14.472], [1.148, 3.175, 10.063], [0.877, 8.76, 16.362], [7.346, 8.889, 24.073], [3.993, 4.92, 20.417], [9.096, 6.304, 22.974], [5.594, 1.053, 22.971], [2.11, 2.054, 18.437], [5.594, 6.302, 22.975], [5.614, 5.971, 20.879], [9.042, 6.979, 18.998], [9.026, 9.788, 16.934], [7.344, 4.733, 20.491], [2.175, 8.727, 20.693], [2.093, 10.184, 24.442], [7.128, 1.039, 18.899], [0.349, 4.896, 22.495], [9.47, 1.769, 16.707], [0.345, 8.891, 24.074], [2.094, 6.303, 22.978], [0.341, 10.145, 22.49], [3.604, 3.104, 19.447], [2.122, 0.83, 20.608], [3.843, 10.14, 22.487], [0.345, 3.639, 24.076], [7.346, 2.166, 22.684], [2.092, 2.489, 24.499], [7.528, 8.788, 14.831], [0.765, 4.631, 17.127], [3.226, 8.622, 18.406], [10.543, 8.315, 19.46], [9.096, 7.74, 24.501], [0.376, 3.09, 18.65], [5.594, 10.181, 24.444], [7.104, 10.043, 20.34], [0.346, 7.422, 22.684], [5.515, 8.893, 20.35], [8.484, 3.233, 19.962], [9.093, 10.182, 24.448], [3.83, 9.847, 20.261], [9.096, 1.054, 22.973], [3.845, 8.889, 24.072], [0.548, 10.011, 20.416], [2.094, 7.743, 24.502], [5.566, 8.288, 17.353], [3.463, 8.165, 15.71], [7.347, 10.139, 22.488], [3.844, 7.415, 22.686], [4.164, 0.773, 18.605], [8.822, 6.254, 20.807], [6.96, 3.479, 15.512], [1.875, 7.218, 19.272], [0.344, 2.173, 22.681], [7.039, 4.99, 16.902], [6.141, 3.448, 18.017], [7.346, 7.416, 22.684], [9.092, 4.931, 24.445], [1.454, 7.306, 15.004], [9.154, 0.5, 20.615], [6.38, 9.552, 12.633], [5.595, 2.489, 24.498], [3.841, 4.888, 22.492], [9.19, 1.834, 18.848], [0.382, 0.494, 18.579], [7.342, 4.89, 22.49], [3.844, 2.166, 22.684], [5.593, 4.93, 24.448], [3.843, 3.638, 24.075], [9.096, 2.49, 24.501], [2.092, 1.055, 22.97], [0.259, 5.973, 18.552], [5.595, 7.74, 24.498], [7.345, 3.637, 24.073], [2.094, 4.932, 24.454], [0.858, 5.244, 15.013], [6.682, 10.415, 14.381], [7.456, 5.648, 18.737], [9.144, 4.315, 16.644], [2.106, 0.745, 16.798], [4.051, 10.066, 16.665], [2.262, 6.003, 20.81], [10.302, 7.493, 14.031], [5.698, 3.459, 20.669], [4.645, 0.367, 14.516], [8.094, 7.004, 16.824], [8.686, 7.921, 12.761], [0.298, -0.026, 16.505], [0.407, 0.308, 14.604], [7.438, 8.768, 16.909], [9.052, 4.265, 13.896], [5.456, 2.222, 19.25], [6.313, -0.094, 16.268], [4.089, 7.009, 17.1], [7.831, 8.701, 18.929], [6.751, 8.369, 10.174], [5.315, 5.807, 16.354], [8.666, 2.909, 15.291], [2.315, 3.468, 17.092], [6.684, 3.895, 11.842], [5.507, 0.871, 20.832]]}, "notes_on_the_results": {"known_limit": "Where our DFT code holds a lanthanide's 4f shell in the core, it uses pslibrary's PAW files with an added f projector. That projector was set by agreement with VASP, so a repeat in VASP isn't wholly independent. "}, "run_times": ["melt and quench of 2 cells with the learned potential PET-MAD, 64 runs (170 atoms): 2,599 to 6,915 s each on 4 vCPUs (AMD EPYC, Intel Xeon).", "r²SCAN relaxation in our DFT code, 128 runs (170 atoms): 125 to 1,267 s each on 16 vCPUs (AMD EPYC, Intel Xeon).", "HSE06 single point in our DFT code, 4 runs (170 atoms): 543 to 1,200 s each on 16 vCPUs (AMD EPYC, Intel Xeon)."]}